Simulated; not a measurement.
{"formula": "BaZrO3", "space_group": "Pm-3m", "property": "barrier to an ion's migration", "of": {"ion": "Ba", "charge": 2, "mechanism": "interstitial", "path": "the easiest that leads in all three directions"}, "method": {"name": "r²SCAN in a supercell, on paths from nudged elastic bands in the learned potential PET-MAD", "program": "The DFT code, with UPET 0.3.1 and ASE 3.30 for the paths", "known_error": "For insulators' own interstitials we have compared only four barriers with measurements, and plain r²SCAN was 0.2 to 0.4 eV too low for F in three fluorites, and 0.06 for Ag in AgBr; the highest of those barriers is about 1.0 eV."}, "notes": ["The barrier is the least energy, above the lowest form of one isolated interstitial, at which the hops that were found join into one network in three directions. The energy to make the interstitial, its binding to other defects, and zero-point motion are left out.", "The supercell has 80 atoms and repeats every 11.9 Å, with the crystal's lattice held. The interstitial is made by adding Ba²⁺, against a uniform background charge, so no polaron goes with it.", "The potential's own values, the hops' lengths and the size corrections come from structures that the learned potential PET-MAD relaxed and DFT didn't. The potential was trained on r²SCAN, and has no notion of charge.", "Each energy has its own size correction, for the strain between the defect and its periodic copies, which the potential finds in a cell of 320 atoms.", "Fixed settings of the search for hops, unless a run says otherwise: BFGS relaxes the defect's forms to 0.015 eV/Å or for 150 steps, whichever comes first. A band starts with 5 to 9 images between its ends, and has springs of 1 eV/Å² and the improved tangent. FIRE moves it to 0.3 eV/Å or for 25 steps, and then, with its top image climbing and looser limits for the others, to 0.04 eV/Å or for 80 steps. A band that passes a resting place is split there. A top image that hasn't settled is then moved on its own, by BFGS. A hop is given up if its ends relax to other places, if over 0.12 eV/Å is left on its top image, or if an atom jumps over 2.2 Å between images. In a larger cell BFGS relaxes each form and saddle to 0.01 eV/Å or for 110 steps, with a saddle kept from moving along its band. Any band still running 120 minutes into the search is stopped, and so is any relaxation at 180 minutes.", "Fixed settings of DFT's correction of a hop: it takes up to 10 quasi-Newton steps, which start from the potential's force constants and move no atom over 0.2 Å. They end once the next is predicted to change the energy by under 0.02 eV, or 0.06 after the last that is allowed, and that change is added. A saddle whose first forces reach 0.15 eV/Å (rms) is also tested by a step off it, if any step is left.", "The remaining notes are on the crystal's structure and ground state.", "The gap in r²SCAN is typically 20 to 30% too narrow, by our tests."], "caution": "Some of these results are doubtful; see the notes after them.", "structure": {"cell": {"a": 4.205}, "sites": [["Ba", "1a", 0, 0, 0], ["Zr", "1b", 0.5, 0.5, 0.5], ["O", "3c", 0, 0.5, 0.5]], "relaxed_in": "r²SCAN", "starting_structure": "a measured one from the Crystallography Open Database"}, "values": {"barrier_in_all_three_directions_eV": 1.41, "hops_calculated_in_DFT": [{"between": "two like forms of the interstitial", "only_turns_in_place": true, "atoms_move_by_Å": [1.94, 1.93], "saddle_above_the_lowest_form_eV": 1.41}], "neighbours_of_the_ion_that_moves_farthest": {"at_the_limiting_saddle": "3 O at 2.23 to 2.53 Å, 2 more O at 2.75 to 2.85 Å and 2 Zr at 2.86 to 3.13 Å", "nearest_other_atom_there": "Ba at 2.70 Å", "nearest_O_there_had_they_not_moved": "1.71 to 2.35 Å"}, "size_correction_in_the_barrier_eV": -0.04, "by_the_learned_potential_alone": {"barrier_in_all_three_directions_eV": 1.51, "energies_along_the_limiting_hop_without_size_correction_eV": [0.0, 0.32, 0.99, 1.55, 1.01, 0.34, 0.02], "limiting_hop_bows_by_Å": 0.4}}, "ground_state": {"method": "r²SCAN", "program": "dft", "energy_above_hull_meV_per_atom": 0, "magnetic_order": "none"}, "notes_on_the_results": {"notes": ["As the potential relaxes it, without DFT, the interstitial is a pair of Ba atoms 2.74 Å apart, in place of one on a site of Ba.", "The path also needs 1 other kind of hop, with a lower saddle, which this calculation left to the potential.", "On the potential's interstitial and saddle, r²SCAN found forces of 0.11 eV/Å (rms). Relaxing them in r²SCAN moved atoms by up to 0.09 Å. That took 1 step for the interstitial and 1 step for the saddle.", "The easiest path, which crosses the crystal along ⟨100⟩, or along a like direction in a separate row, takes 0.87 eV, by a calculation that rests partly on structures which only the potential relaxed.", "In the supercell the potential has 0.61 eV for the saddle that limits its own easiest path, and on the same structures, with no atom moved, a second potential, PET-OMat, has 0.58 eV.", "The search follows a limited number of forms and hops, and can miss a lower path. Of 3 candidate hops, 2 were followed to a saddle."]}, "run_times": {"this_property": ["The learned potential PET-MAD, relaxations and nudged elastic bands for an interstitial's hops (81 atoms, at least 2 paths, minima and saddles relaxed again with 321 atoms): 4.3 min on 16 vCPUs (Intel Xeon).", "The learned potential PET-MAD, finite-difference Hessian to precondition DFT's steps, 2 runs (81 atoms): 72 to 78 s each on 4 vCPUs.", "r²SCAN single point, 4 runs (81 atoms, 1 k-point, charged cell): 18 to 51 s each on 4 vCPUs, summing to 2.0 min.", "Together these used 88 vCPU-minutes."]}}